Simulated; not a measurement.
{"material": "amorphous La₀.₉Sc₀.₁O₁.₅ on Si", "family": "amorphous insulators on silicon, germanium and other cubic channels", "design": {"channel": "Si", "host": "La", "guest": "Sc", "share": 0.1, "nitrogen": 0}, "what": "one periodic stack of amorphous La₀.₉Sc₀.₁O₁.₅ and Si(001), with two interfaces", "formula": "La36Sc4O76Si88", "method": "A stack is periodic, with two abrupt interfaces on Si(001), and has no native oxide, interlayer, hydrogen or fixed charge. The insulator has just enough extra anions to take the electrons of the faces' cut bonds. The insulator was melted and quenched between the faces by the learned potential PET-MAD, with every mass set to 25 u, under restraints that keep the channel whole, its back bonds free of anions, the anions apart and the film unpolarised. Then r²SCAN relaxed it for up to about eight steps at one k-point, with the channel's inner planes held, and lined up the two sides by the potentials at their atoms. The insulator's edges are medians over 6 cells of the glass alone, which PET-MAD quenched and r²SCAN relaxed. They are from PBE0 with 1/ε∞ of exact exchange, in one snapshot of PET-MAD's zero-point and 300 K vibrations. The channel's edges are HSE06's at r²SCAN's lattice, with the valence edge raised as spin–orbit coupling raises r²SCAN's. The code is our DFT code, but for the channel's lattice and spin–orbit shift and the glass's ε∞, which are VASP's.", "check_against_measurements": {"summary": "This method failed its check, against internal photoemission from one group on 12 channels and photoemission from seven groups on silicon. Between channels, a change in the insulator's conduction edge over the channel's valence edge was 0.68 eV off (root mean square), where 0.5 was allowed and predicting no change gives 0.70. A change of insulator was 0.69 eV off for electrons, against 0.64, and 0.87 for holes, against 0.92. Without silica, both were about twice as far off as predicting no change. Against internal photoemission, the conduction edges of insulators other than silica lay 0.5 eV too low on silicon, on average, and 0.5 eV too high on germanium. Barriers for holes were 0.7 eV too high on average, and Al₂O₃'s and HfO₂'s on silicon 0.9 to 2.3 eV too high. Nine of the alloy channels weren't compared, SiGe among them. The channel's gap, which the barrier for electrons subtracts, is unchecked, as are the density, the permittivity and the bonds.", "properties": {}}, "caveats": ["The potential feels no long-range field, and it sets where the ions near the interface end up, and so the interface's dipole. Melting eight pairs again in r²SCAN moved their mean barriers by up to 0.7 eV, and the standard errors leave that out.", "A stack has a gap if r²SCAN gives it over 0.3 eV at its one k-point. The others are averaged in, and the mean is unsound if they are the majority.", "By our own rule, a cell is partly crystallised if its cations' strongest Bragg peak is over half a perfect crystal's. Glassy ones have 0.15 to 0.4 of it, and some lie between.", "The hybrid's gaps of these glasses can miss those of real films by about 2 eV either way. Silica's is 9.9 eV against a measured 8.9 (Afanas'ev and Stesmans, 2000)."], "against_photoemission": "This very pair wasn't compared. In the check's LaScO₃ on Si, the insulator's conduction edge over the channel's valence edge is 0.18 eV below one group's measured value, and the barrier for holes is within 0.1 eV of what follows from that group's gap of the insulator. This design may miss by another amount.", "this_stack": {"electron_barrier_ev": 1.679, "hole_barrier_ev": 2.195, "r2scan_gap_at_one_k_point_ev": 1.172}, "mean_of_all_stacks": {"electron_barrier_ev": 1.607, "hole_barrier_ev": 2.267, "percent_with_a_gap": 100.0}, "partly_crystallised": false, "strongest_bragg_peak_of_the_cations": 0.263, "mean_atom_of_the_channel_faces": {"bonds_to_insulator_anions": 2.0, "bonds_to_insulator_cations": 0.0, "bonds_along_the_face": 0.0, "share_with_under_four_bonds": 0.0}, "largest_force_left_ev_angstrom": 0.542, "quench_ps": 13.8, "structure_from_learned_potential": {"lattice_angstrom": [[10.88, 0.0, 0.0], [0.0, 10.88, 0.0], [0.0, 0.0, 31.522]], "sites_fractional": [["Si", 0.0196, 0.0216, 0.4337], ["Si", 0.23, 0.2265, 0.4353], ["Si", 0.9826, 0.4739, 0.4373], ["Si", 0.2711, 0.7623, 0.4326], ["Si", 0.4726, 0.977, 0.433], ["Si", 0.7711, 0.2672, 0.4263], ["Si", 0.5128, 0.5164, 0.43], ["Si", 0.733, 0.7182, 0.4329], ["Si", 0.1252, 0.3717, 0.3919], ["Si", 0.3692, 0.1204, 0.3897], ["Si", 0.1271, 0.8754, 0.3913], ["Si", 0.3759, 0.6267, 0.3874], ["Si", 0.6229, 0.3749, 0.3876], ["Si", 0.8826, 0.1243, 0.3871], ["Si", 0.627, 0.8726, 0.3923], ["Si", 0.8799, 0.6179, 0.391], ["Si", 0.0034, 0.2527, 0.3448], ["Si", 0.2475, 0.9977, 0.3452], ["Si", 0.0007, 0.7499, 0.3475], ["Si", 0.2478, 0.4982, 0.3467], ["Si", 0.4967, 0.2467, 0.3462], ["Si", 0.7497, 0.9989, 0.3468], ["Si", 0.5029, 0.7521, 0.3455], ["Si", 0.7509, 0.5006, 0.3453], ["Si", 0.125, 0.125, 0.302], ["Si", 0.375, 0.375, 0.302], ["Si", 0.125, 0.625, 0.302], ["Si", 0.375, 0.875, 0.302], ["Si", 0.625, 0.125, 0.302], ["Si", 0.875, 0.375, 0.302], ["Si", 0.625, 0.625, 0.302], ["Si", 0.875, 0.875, 0.302], ["Si", 0.0, 0.0, 0.2589], ["Si", 0.25, 0.25, 0.2589], ["Si", 0.0, 0.5, 0.2589], ["Si", 0.25, 0.75, 0.2589], ["Si", 0.5, 0.0, 0.2589], ["Si", 0.75, 0.25, 0.2589], ["Si", 0.5, 0.5, 0.2589], ["Si", 0.75, 0.75, 0.2589], ["Si", 0.125, 0.375, 0.2157], ["Si", 0.375, 0.125, 0.2157], ["Si", 0.125, 0.875, 0.2157], ["Si", 0.375, 0.625, 0.2157], ["Si", 0.625, 0.375, 0.2157], ["Si", 0.875, 0.125, 0.2157], ["Si", 0.625, 0.875, 0.2157], ["Si", 0.875, 0.625, 0.2157], ["Si", 0.0, 0.25, 0.1726], ["Si", 0.25, 0.0, 0.1726], ["Si", 0.0, 0.75, 0.1726], ["Si", 0.25, 0.5, 0.1726], ["Si", 0.5, 0.25, 0.1726], ["Si", 0.75, 0.0, 0.1726], ["Si", 0.5, 0.75, 0.1726], ["Si", 0.75, 0.5, 0.1726], ["Si", 0.125, 0.125, 0.1294], ["Si", 0.375, 0.375, 0.1294], ["Si", 0.125, 0.625, 0.1294], ["Si", 0.375, 0.875, 0.1294], ["Si", 0.625, 0.125, 0.1294], ["Si", 0.875, 0.375, 0.1294], ["Si", 0.625, 0.625, 0.1294], ["Si", 0.875, 0.875, 0.1294], ["Si", 0.9995, 0.0009, 0.0875], ["Si", 0.2498, 0.2505, 0.086], ["Si", 0.0005, 0.5005, 0.0849], ["Si", 0.2472, 0.752, 0.0854], ["Si", 0.499, 0.0023, 0.0848], ["Si", 0.751, 0.2495, 0.085], ["Si", 0.5001, 0.4997, 0.0863], ["Si", 0.7482, 0.7539, 0.0864], ["Si", 0.1257, 0.373, 0.0412], ["Si", 0.3732, 0.1275, 0.0413], ["Si", 0.1228, 0.8817, 0.043], ["Si", 0.3737, 0.626, 0.0434], ["Si", 0.6265, 0.3758, 0.0421], ["Si", 0.8776, 0.1215, 0.0429], ["Si", 0.6285, 0.8819, 0.0415], ["Si", 0.8775, 0.6336, 0.043], ["Si", 0.0153, 0.2265, 0.9988], ["Si", 0.2261, 0.0229, 0.9989], ["Si", 0.9838, 0.7784, 0.9987], ["Si", 0.2761, 0.4785, 0.0], ["Si", 0.4846, 0.2679, 0.9989], ["Si", 0.7756, 0.9835, 0.9971], ["Si", 0.514, 0.7394, 0.0025], ["Si", 0.729, 0.5298, 0.0027], ["La", 0.5869, 0.6284, 0.5266], ["Sc", 0.192, 0.4193, 0.7176], ["Sc", 0.3095, 0.5657, 0.8206], ["O", 0.7777, 0.7494, 0.4809], ["La", 0.1485, 0.0593, 0.8925], ["O", 0.3919, 0.7602, 0.6747], ["La", 0.1027, 0.7386, 0.718], ["La", 0.2663, 0.7356, 0.9172], ["La", 0.7795, 0.5818, 0.7317], ["O", 0.887, 0.7598, 0.7012], ["O", 0.2747, 0.9645, 0.955], ["O", 0.6637, 0.4141, 0.5399], ["O", 0.1244, 0.1235, 0.4501], ["O", 0.7159, 0.139, 0.5478], ["O", 0.1073, 0.2896, 0.6684], ["O", 0.777, 0.9618, 0.8025], ["La", 0.3467, 0.2752, 0.6222], ["O", 0.4674, 0.7816, 0.9558], ["O", 0.4885, 0.5847, 0.7976], ["O", 0.363, 0.3907, 0.7001], ["O", 0.6265, 0.8568, 0.8834], ["O", 0.4894, 0.127, 0.7592], ["O", 0.4633, 0.4761, 0.4772], ["O", 0.3707, 0.8958, 0.6019], ["Sc", 0.2424, 0.8601, 0.8159], ["O", 0.1962, 0.0447, 0.8176], ["La", 0.5531, 0.299, 0.7129], ["O", 0.6331, 0.7728, 0.7384], ["La", 0.1317, 0.0476, 0.6668], ["O", 0.3819, 0.3762, 0.9861], ["O", 0.2487, 0.4038, 0.8419], ["O", 0.6934, 0.6544, 0.5955], ["O", 0.5664, 0.848, 0.5431], ["La", 0.0177, 0.766, 0.5124], ["La", 0.999, 0.0347, 0.7902], ["O", 0.7164, 0.2094, 0.4699], ["La", 0.9718, 0.692, 0.8345], ["O", 0.1806, 0.8453, 0.5462], ["La", 0.2299, 0.7297, 0.6073], ["O", 0.1287, 0.2967, 0.7622], ["O", 0.2458, 0.5665, 0.7574], ["La", 0.5839, 0.7907, 0.8101], ["O", 0.7809, 0.4956, 0.9558], ["La", 0.4058, 0.9564, 0.7166], ["O", 0.8724, 0.8753, 0.557], ["O", 0.6194, 0.6193, 0.4443], ["O", 0.8789, 0.2156, 0.7786], ["La", 0.0042, 0.5021, 0.9464], ["O", 0.9513, 0.287, 0.9575], ["O", 0.3282, 0.8977, 0.8737], ["La", 0.3646, 0.9555, 0.5355], ["La", 0.039, 0.4463, 0.6218], ["La", 0.7338, 0.9578, 0.5081], ["O", 0.0078, 0.8905, 0.8719], ["La", 0.6775, 0.1816, 0.8051], ["O", 0.5602, 0.2883, 0.6351], ["La", 0.44, 0.6125, 0.7236], ["O", 0.6514, 0.1207, 0.8751], ["O", 0.96, 0.0527, 0.7121], ["O", 0.1954, 0.6945, 0.8454], ["O", 0.3387, 0.1091, 0.667], ["O", 0.8628, 0.4674, 0.6743], ["La", 0.7323, 0.2881, 0.916], ["O", 0.2284, 0.5208, 0.9533], ["La", 0.3187, 0.2228, 0.8035], ["La", 0.3915, 0.3741, 0.8991], ["O", 0.9466, 0.5463, 0.7792], ["La", 0.8347, 0.3059, 0.5281], ["O", 0.9888, 0.5167, 0.8789], ["Sc", 0.6242, 0.4612, 0.8245], ["O", 0.0286, 0.5109, 0.4846], ["O", 0.2947, 0.2854, 0.4769], ["O", 0.529, 0.2218, 0.9525], ["La", 0.7018, 0.1325, 0.6198], ["O", 0.0849, 0.8426, 0.6463], ["O", 0.2098, 0.4007, 0.5776], ["O", 0.7309, 0.0452, 0.9534], ["O", 0.5933, 0.4397, 0.8964], ["O", 0.9499, 0.9623, 0.474], ["O", 0.4057, 0.6034, 0.8847], ["O", 0.4146, 0.168, 0.5597], ["O", 0.7099, 0.6344, 0.8391], ["La", 0.6954, 0.4592, 0.624], ["O", 0.5146, 0.0412, 0.4775], ["La", 0.2546, 0.4951, 0.5135], ["O", 0.3841, 0.8254, 0.7787], ["La", 0.8876, 0.7751, 0.6188], ["O", 0.7702, 0.3439, 0.8469], ["O", 0.0506, 0.7169, 0.9582], ["La", 0.7718, 0.9342, 0.7175], ["O", 0.3356, 0.1684, 0.8836], ["O", 0.8763, 0.8753, 0.9818], ["O", 0.0265, 0.6452, 0.5809], ["O", 0.2043, 0.9421, 0.7218], ["O", 0.3942, 0.6165, 0.5574], ["La", 0.6114, 0.6467, 0.9089], ["La", 0.5451, 0.7984, 0.6198], ["O", 0.6199, 0.6319, 0.9902], ["La", 0.5142, 0.2548, 0.5054], ["O", 0.2153, 0.6895, 0.4726], ["La", 0.4848, 0.0146, 0.9118], ["O", 0.4982, 0.3203, 0.8264], ["O", 0.8507, 0.304, 0.6012], ["O", 0.6783, 0.3984, 0.7641], ["O", 0.6045, 0.5192, 0.6869], ["O", 0.7247, 0.1648, 0.6947], ["O", 0.7059, 0.9235, 0.6449], ["O", 0.1205, 0.1257, 0.9816], ["O", 0.1442, 0.5605, 0.6727], ["La", 0.9837, 0.3605, 0.8231], ["O", 0.8718, 0.3692, 0.4469], ["La", 0.8128, 0.9722, 0.8834], ["La", 0.9122, 0.2686, 0.7113], ["O", 0.3724, 0.8691, 0.4503], ["O", 0.9728, 0.1479, 0.8616], ["O", 0.0678, 0.8239, 0.785]]}, "structure_after_r2scan": {"lattice_angstrom": [[10.88, 0.0, 0.0], [0.0, 10.88, 0.0], [0.0, 0.0, 31.522]], "sites_fractional": [["Si", 0.0244, 0.0246, 0.4327], ["Si", 0.2344, 0.2295, 0.4352], ["Si", 0.9849, 0.4742, 0.4371], ["Si", 0.2745, 0.7658, 0.4317], ["Si", 0.4755, 0.9797, 0.4323], ["Si", 0.7748, 0.2666, 0.4273], ["Si", 0.5167, 0.5185, 0.43], ["Si", 0.737, 0.7202, 0.4315], ["Si", 0.1277, 0.3731, 0.3918], ["Si", 0.3717, 0.1224, 0.3893], ["Si", 0.1288, 0.8766, 0.3905], ["Si", 0.3776, 0.6268, 0.3872], ["Si", 0.6257, 0.3743, 0.3883], ["Si", 0.8844, 0.1258, 0.3868], ["Si", 0.6292, 0.8747, 0.3918], ["Si", 0.8817, 0.6172, 0.3903], ["Si", 0.005, 0.2541, 0.3446], ["Si", 0.2491, 0.9992, 0.3449], ["Si", 0.0017, 0.7504, 0.347], ["Si", 0.2489, 0.4993, 0.3463], ["Si", 0.4987, 0.2481, 0.346], ["Si", 0.7512, 0.0005, 0.3463], ["Si", 0.5041, 0.7529, 0.3453], ["Si", 0.7516, 0.5004, 0.3451], ["Si", 0.125, 0.125, 0.302], ["Si", 0.375, 0.375, 0.302], ["Si", 0.125, 0.625, 0.302], ["Si", 0.375, 0.875, 0.302], ["Si", 0.625, 0.125, 0.302], ["Si", 0.875, 0.375, 0.302], ["Si", 0.625, 0.625, 0.302], ["Si", 0.875, 0.875, 0.302], ["Si", 0.0, 0.0, 0.2589], ["Si", 0.25, 0.25, 0.2589], ["Si", 0.0, 0.5, 0.2589], ["Si", 0.25, 0.75, 0.2589], ["Si", 0.5, 0.0, 0.2589], ["Si", 0.75, 0.25, 0.2589], ["Si", 0.5, 0.5, 0.2589], ["Si", 0.75, 0.75, 0.2589], ["Si", 0.125, 0.375, 0.2157], ["Si", 0.375, 0.125, 0.2157], ["Si", 0.125, 0.875, 0.2157], ["Si", 0.375, 0.625, 0.2157], ["Si", 0.625, 0.375, 0.2157], ["Si", 0.875, 0.125, 0.2157], ["Si", 0.625, 0.875, 0.2157], ["Si", 0.875, 0.625, 0.2157], ["Si", 0.0, 0.25, 0.1726], ["Si", 0.25, 0.0, 0.1726], ["Si", 0.0, 0.75, 0.1726], ["Si", 0.25, 0.5, 0.1726], ["Si", 0.5, 0.25, 0.1726], ["Si", 0.75, 0.0, 0.1726], ["Si", 0.5, 0.75, 0.1726], ["Si", 0.75, 0.5, 0.1726], ["Si", 0.125, 0.125, 0.1294], ["Si", 0.375, 0.375, 0.1294], ["Si", 0.125, 0.625, 0.1294], ["Si", 0.375, 0.875, 0.1294], ["Si", 0.625, 0.125, 0.1294], ["Si", 0.875, 0.375, 0.1294], ["Si", 0.625, 0.625, 0.1294], ["Si", 0.875, 0.875, 0.1294], ["Si", 0.9985, 0.0015, 0.0871], ["Si", 0.2502, 0.2497, 0.0857], ["Si", 0.0, 0.5001, 0.085], ["Si", 0.2477, 0.7513, 0.0855], ["Si", 0.4993, 0.0016, 0.0848], ["Si", 0.7505, 0.2498, 0.085], ["Si", 0.4996, 0.4998, 0.0861], ["Si", 0.7478, 0.7537, 0.0862], ["Si", 0.1237, 0.3719, 0.0412], ["Si", 0.3731, 0.1253, 0.0408], ["Si", 0.1219, 0.8795, 0.0433], ["Si", 0.3721, 0.6246, 0.0428], ["Si", 0.6253, 0.3755, 0.0417], ["Si", 0.8747, 0.1215, 0.0422], ["Si", 0.6273, 0.8807, 0.0409], ["Si", 0.8751, 0.6307, 0.0432], ["Si", 0.0138, 0.2259, 0.9983], ["Si", 0.2237, 0.0209, 0.9989], ["Si", 0.9822, 0.7745, 0.9996], ["Si", 0.2733, 0.476, 0.9996], ["Si", 0.4839, 0.2674, 0.9985], ["Si", 0.7753, 0.9814, 0.996], ["Si", 0.5131, 0.7371, 0.0019], ["Si", 0.727, 0.5285, 0.0016], ["La", 0.5997, 0.6325, 0.5261], ["Sc", 0.1814, 0.4176, 0.7177], ["Sc", 0.3014, 0.5669, 0.8218], ["O", 0.7868, 0.7514, 0.4787], ["La", 0.1354, 0.0602, 0.892], ["O", 0.353, 0.7461, 0.6797], ["La", 0.1065, 0.7417, 0.717], ["La", 0.2583, 0.738, 0.9177], ["La", 0.7751, 0.5846, 0.7268], ["O", 0.8823, 0.76, 0.6994], ["O", 0.2698, 0.9629, 0.9546], ["O", 0.6649, 0.4071, 0.5395], ["O", 0.1271, 0.1278, 0.4489], ["O", 0.706, 0.1343, 0.5517], ["O", 0.1116, 0.2884, 0.6646], ["O", 0.7713, 0.9608, 0.7995], ["La", 0.3347, 0.2899, 0.6239], ["O", 0.4638, 0.7807, 0.9556], ["O", 0.4804, 0.5911, 0.7989], ["O", 0.3551, 0.3933, 0.6993], ["O", 0.6139, 0.8585, 0.8806], ["O", 0.4846, 0.1175, 0.7606], ["O", 0.4674, 0.479, 0.477], ["O", 0.4117, 0.8985, 0.6083], ["Sc", 0.2307, 0.8615, 0.8172], ["O", 0.184, 0.0469, 0.8186], ["La", 0.5337, 0.278, 0.7118], ["O", 0.6044, 0.7953, 0.7322], ["La", 0.1417, 0.052, 0.6663], ["O", 0.38, 0.3743, 0.9859], ["O", 0.2439, 0.4029, 0.8421], ["O", 0.7099, 0.6483, 0.5922], ["O", 0.5821, 0.8457, 0.5375], ["La", 0.0285, 0.7734, 0.5135], ["La", 0.0003, 0.0425, 0.7825], ["O", 0.72, 0.2025, 0.4698], ["La", 0.9614, 0.6924, 0.8325], ["O", 0.1968, 0.8515, 0.5492], ["La", 0.2365, 0.7336, 0.6092], ["O", 0.1261, 0.2885, 0.7619], ["O", 0.2384, 0.5603, 0.7584], ["La", 0.5775, 0.7971, 0.8078], ["O", 0.7799, 0.4916, 0.955], ["La", 0.4056, 0.9447, 0.7174], ["O", 0.8843, 0.8796, 0.5548], ["O", 0.6221, 0.6235, 0.4429], ["O", 0.865, 0.2189, 0.7691], ["La", 0.0019, 0.4989, 0.9425], ["O", 0.9541, 0.2834, 0.9556], ["O", 0.3177, 0.8996, 0.8739], ["La", 0.3873, 0.939, 0.5382], ["La", 0.0384, 0.4564, 0.6192], ["La", 0.7428, 0.9598, 0.507], ["O", 0.0059, 0.8864, 0.8763], ["La", 0.6723, 0.1777, 0.8031], ["O", 0.5448, 0.3, 0.6353], ["La", 0.4342, 0.6007, 0.7251], ["O", 0.6446, 0.1226, 0.8733], ["O", 0.9567, 0.0517, 0.705], ["O", 0.1853, 0.694, 0.8459], ["O", 0.3594, 0.1172, 0.6688], ["O", 0.8506, 0.4611, 0.6743], ["La", 0.7306, 0.2887, 0.9118], ["O", 0.2249, 0.5162, 0.9527], ["La", 0.3111, 0.221, 0.804], ["La", 0.3889, 0.3733, 0.8985], ["O", 0.9373, 0.5474, 0.7771], ["La", 0.837, 0.2939, 0.5301], ["O", 0.9762, 0.5117, 0.8751], ["Sc", 0.6159, 0.4635, 0.8205], ["O", 0.0371, 0.5155, 0.483], ["O", 0.2975, 0.2883, 0.4772], ["O", 0.53, 0.223, 0.952], ["La", 0.6096, 0.097, 0.6145], ["O", 0.0904, 0.8482, 0.6464], ["O", 0.2165, 0.4152, 0.5771], ["O", 0.7319, 0.0402, 0.9516], ["O", 0.5911, 0.4411, 0.8934], ["O", 0.9571, 0.9659, 0.4733], ["O", 0.3977, 0.6032, 0.885], ["O", 0.4333, 0.1595, 0.5648], ["O", 0.7061, 0.64, 0.8359], ["La", 0.6945, 0.4492, 0.6199], ["O", 0.5157, 0.0439, 0.4769], ["La", 0.2616, 0.5042, 0.5129], ["O", 0.3723, 0.8265, 0.7806], ["La", 0.8898, 0.7838, 0.6176], ["O", 0.7607, 0.3453, 0.8404], ["O", 0.0482, 0.7112, 0.9591], ["La", 0.7633, 0.9373, 0.7135], ["O", 0.3292, 0.1683, 0.8834], ["O", 0.8764, 0.8726, 0.9828], ["O", 0.0379, 0.6545, 0.5801], ["O", 0.1996, 0.9574, 0.7247], ["O", 0.4055, 0.6279, 0.5582], ["La", 0.6027, 0.6483, 0.9061], ["La", 0.5525, 0.7546, 0.6301], ["O", 0.6197, 0.6316, 0.9883], ["La", 0.5191, 0.2532, 0.507], ["O", 0.2212, 0.6976, 0.4731], ["La", 0.4778, 0.0146, 0.9112], ["O", 0.4919, 0.3231, 0.8235], ["O", 0.872, 0.3276, 0.5983], ["O", 0.6478, 0.4151, 0.756], ["O", 0.5962, 0.5715, 0.6734], ["O", 0.7002, 0.1473, 0.6875], ["O", 0.6983, 0.9067, 0.6421], ["O", 0.1194, 0.1246, 0.9821], ["O", 0.1282, 0.5572, 0.6757], ["La", 0.9731, 0.3619, 0.8168], ["O", 0.8756, 0.3684, 0.4477], ["La", 0.8098, 0.9722, 0.8795], ["La", 0.892, 0.256, 0.6991], ["O", 0.376, 0.8716, 0.4486], ["O", 0.9522, 0.1431, 0.8586], ["O", 0.0589, 0.8274, 0.7846]]}, "definitions": "The barrier for holes is the channel's valence edge less the insulator's, and that for electrons is the insulator's conduction edge less the channel's. By our own rule, the glass's valence edge passes over one filled level for every 20 anions, which in oxides usually puts it 0.2 to 0.7 eV under the highest, and with nitrogen can put it further. Its conduction edge passes over up to as many empty levels that are spread over fewer than ten atoms.", "run_times": ["r²SCAN and HSE06 on the channel's crystal in our DFT code (8 atoms): 26 s on 16 vCPUs (Intel Xeon).", "melt, quench and vibrations of the glass with PET-MAD, 6 runs (95 atoms): 1,626 to 1,825 s each on 4 vCPUs (AMD EPYC).", "r²SCAN relaxation of the glass in our DFT code, 6 runs (95 atoms): 167 to 710 s each on 16 vCPUs (AMD EPYC, Intel Xeon).", "levels of the glass in our DFT code, once with HSE06 and twice with dielectric-dependent PBE0, 6 runs (95 atoms): 281 to 521 s each on 16 vCPUs (AMD EPYC).", "melt and quench of the insulator on the channel with PET-MAD, 10 runs (204 atoms): 516 to 939 s each on 16 vCPUs (AMD EPYC, Intel Xeon).", "r²SCAN relaxation of the stack in our DFT code, 10 runs (204 atoms): 164 to 266 s each on 16 vCPUs (AMD EPYC, Intel Xeon)."]}